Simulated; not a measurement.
{"material": "amorphous Si₅₈Nb₃₀Zr₇Ti₅ oxide", "nominal_atomic_percent": {"Nb": 9.52, "O": 68.25, "Si": 18.41, "Ti": 1.59, "Zr": 2.22}, "how_its_cells_were_made": "The learned potential PET-MAD-S 1.6 cooled 6 melts of about 101 atoms (starting temperature 3600 to 4400 K) at 80 to 96 K/ps, with its pressure corrected to DFT's, to 45% of their starting temperature, and then to 300 K in a few ps. VASP, in r²SCAN+rVV10 without spin, then relaxed each glass's atoms and volume at 0 K. Springs kept the hot anions from pairing. So fast a quench leaves more disorder than a real glass has, and the composition may really crystallise or unmix.", "cell": "Number 6 of 6. One cell's values scatter about the glass's.", "atoms_in_the_cell": {"Nb": 10, "O": 69, "Si": 18, "Ti": 2, "Zr": 2}, "structure": {"method": "A learned potential's quench, last relaxed in r²SCAN+rVV10 by our DFT code.", "cubic_cell_side_angstrom": 11.168, "positions_angstrom": {"Nb": [[7.18, 5.94, 9.7], [9.37, 9.43, 4.5], [9.72, 0.98, 1.41], [9.45, 7.04, 7.77], [3.85, 10.61, 8.39], [3.86, 2.3, 0.87], [1.35, 8.15, 8.89], [7.82, 5.24, 4.96], [10.94, 6.06, 3.41], [2.97, 2.77, 8.49]], "O": [[9.71, 10.67, 5.9], [7.68, 9.55, 4.1], [3.04, 7.25, 8.71], [0.93, 7.47, 10.52], [7.51, 4.09, 10.14], [1.95, 5.83, 5.71], [0.16, 4.07, 6.46], [8.66, 10.53, 8.79], [10.18, 8.44, 0.92], [6.78, 9.46, 6.61], [5.21, 0.25, 7.4], [0.35, 6.41, 7.74], [9.66, 5.56, 4.76], [10.01, 10.38, 2.81], [10.34, 8.44, 8.8], [0.76, 2.52, 9.41], [9.11, 1.54, 3.18], [3.57, 8.6, 2.79], [7.64, 5.96, 3.23], [9.04, 3.11, 5.39], [2.55, 1.95, 6.77], [4.29, 5.01, 6.32], [3.3, 1.0, 9.23], [0.59, 4.3, 3.51], [9.7, 1.39, 10.13], [3.23, 9.72, 6.8], [9.37, 8.19, 6.33], [3.19, 4.21, 4.01], [2.21, 3.18, 1.76], [6.6, 4.04, 5.93], [4.06, 0.61, 4.96], [0.71, 9.14, 7.05], [10.33, 7.89, 3.84], [2.19, 4.45, 8.02], [2.11, 9.74, 9.25], [7.69, 7.31, 8.35], [0.44, 4.92, 11.06], [5.8, 7.44, 2.33], [5.47, 6.84, 9.93], [5.11, 7.51, 7.27], [7.53, 6.49, 0.48], [2.81, 3.22, 10.5], [10.06, 5.8, 1.87], [1.5, 11.11, 5.44], [5.28, 2.77, 10.82], [7.03, 6.8, 5.66], [4.74, 3.13, 7.95], [4.78, 9.23, 9.27], [1.88, 8.62, 4.76], [7.16, 1.4, 9.75], [7.36, 3.39, 3.57], [8.96, 5.11, 7.05], [1.89, 2.02, 4.12], [6.0, 4.78, 1.74], [10.78, 2.46, 1.06], [1.22, 9.37, 2.24], [8.36, 11.15, 0.43], [7.2, 1.14, 5.05], [9.7, 2.62, 7.88], [6.27, 5.16, 8.21], [1.49, 6.84, 2.91], [11.09, 11.01, 0.75], [5.32, 8.68, 4.8], [4.19, 6.51, 4.24], [9.26, 6.06, 9.68], [5.13, 2.41, 2.36], [3.5, 0.64, 0.8], [7.45, 2.59, 1.06], [11.07, 0.34, 8.14]], "Si": [[3.4, 5.4, 5.07], [9.78, 3.73, 6.73], [2.58, 1.16, 5.32], [1.18, 5.21, 7.02], [8.39, 0.38, 10.0], [1.93, 3.43, 3.36], [2.02, 8.36, 3.17], [10.93, 9.64, 1.64], [6.14, 8.07, 6.18], [4.62, 7.66, 8.81], [5.51, 4.31, 7.1], [6.47, 3.29, 2.19], [6.87, 2.72, 10.66], [6.76, 6.22, 1.88], [1.82, 9.64, 5.99], [8.2, 2.15, 4.35], [4.76, 7.82, 3.51], [10.65, 1.73, 8.85]], "Ti": [[0.99, 3.32, 0.05], [10.08, 10.08, 7.61]], "Zr": [[5.84, 10.95, 5.56], [10.39, 6.65, 0.04]]}}, "density": {"method": "The volume that VASP's r²SCAN+rVV10 gave after the learned potential's quench.", "known_error": "It was 4% from the measured density (root mean square) in 45 oxide glasses and dense films.", "g_per_cm3": 3.36}, "thermal_conductivity": {"method": "Calculated by the harmonic theory of Allen and Feldman, in r²SCAN+rVV10 without spin, by our plane-wave PAW DFT code. That relaxed the cell's atoms again at its volume, to 0.003 eV/Å, and found its force constants by perturbation theory, at 500 eV and Γ. They were interpolated to 4×4×4 wavevectors, with the long-ranged forces of the Born charges. A mode's diffusivity sums its couplings to the others by the heat flux, and we gave that sum's delta function a Gaussian's standard deviation of 1.3 meV, which is four spacings of the lower half of the modes. The modes have Bose–Einstein statistics, and the structure is frozen at every temperature. Anharmonicity, the long free paths of sound waves, any electrons' heat and a film's interfaces are left out.", "known_error": "It usually reads low, and it failed its check on films. For about 55 bulk oxide glasses at room temperature, it gave a median 0.8 of the measured value, and 0.65 to 1.1 for eight in ten. About a quarter of those were measured as diffusivities, which we multiplied by our own heat capacities. For 19 oxide and nitride films the median was 0.8 too, but that range was 0.5 to 1.6, and it predicted the changes between one laboratory's films no better than assuming none. In–Zn and In–Ga–Zn oxides read 0.45 to 0.75, and no oxide of Hf or Zr could be checked. Other temperatures are nearly unchecked, and the cold values can be much lower still, as Si₃N₄'s was at 100 K.", "cautions": ["Some of these results are doubtful; see the notes after them."], "at_300_k_w_per_m_k": 0.762, "along_x_y_and_z_at_300_k_w_per_m_k": [0.785, 0.767, 0.733], "by_temperature_w_per_m_k": {"100 K": 0.393, "150 K": 0.535, "200 K": 0.634, "250 K": 0.706, "300 K": 0.762, "400 K": 0.838, "500 K": 0.886, "600 K": 0.917}, "notes_on_the_results": {"cautions": ["In this cell, some interpolated modes away from Γ are imaginary, and are left out."]}}, "dielectric_response": {"method": "Perturbation theory in r²SCAN+rVV10 by our DFT code, on a shifted 2×2×2 mesh, with the ions' part from the harmonic modes at Γ. One soft mode can dominate that part in a cell.", "known_error": "These weren't themselves checked against measurements. In 356 oxide cells both constants were a median 2% above those of a method in VASP, whose static constant erred by about 25% against measured oxides. That one was 1.6 to 1.8 times too high for five of nine films with much La or Zr, and only 0.4 to 0.6 of the four highest measured constants, those of Nb₂O₅, SrTa₂O₆, LaLuO₃ and a bismuth borate.", "electronic_dielectric_constant": 3.24, "static_dielectric_constant": 12.5, "mean_born_charges_e": {"Nb": 5.42, "O": -2.01, "Si": 3.63, "Ti": 4.33, "Zr": 5.28}}, "run_times": ["r²SCAN+rVV10 relaxation, perturbation theory with a field and Allen–Feldman sums in our DFT code (101 atoms): 528 s on 16 vCPUs (AMD EPYC)."]}